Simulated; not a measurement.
{"formula": "VFe3Si2", "space_group": "P-3m1", "property": "magnetic ground state among collinear orders", "method": {"name": "r²SCAN", "program": "dft", "known_error": "On metals of V to Ni other than oxides and halides in our tests, it told rightly whether a magnet has a net moment or is an antiferromagnet in 82 of 96, made strong magnets' net moments 14% too large on average, and gave moments to 13 of 22 that have no magnetic order. Its competing phases and elements may have used one too. Put on one zero, their energies agreed within 0.13 meV per atom in nine of ten, but about one magnetic run in fifty ended in another state."}, "notes": ["The moments are spins alone, and a site's is that within a sphere whose radius is about 0.4 of its atom's shortest bond.", "A label such as Fe1 counts that element's sites, in the structure's order.", "r²SCAN puts the magnetic metals Cr, Fe and Co too low in energy beside many of their compounds, so one that has been made can seem unstable, most of all where that element is among its competing phases.", "r²SCAN can give a metal moments that are too large, or that the real one lacks, and can choose the wrong order."], "caution": "Some of these results are doubtful; see the notes after them.", "structure": {"cell": {"a": 3.931, "c": 9.645}, "sites": [["V", "2d", "1/3", "2/3", 0.1694], ["Fe", "2c", 0, 0, 0.257], ["Fe", "2d", "1/3", "2/3", 0.4211], ["Fe", "2d", "1/3", "2/3", 0.9143], ["Si", "1a", 0, 0, 0], ["Si", "1b", 0, 0, 0.5], ["Si", "2d", "1/3", "2/3", 0.666]], "relaxed_in": "r²SCAN", "starting_structure": "a calculated one from the Alexandria database"}, "values": {"magnetic_order": "antiferromagnetic", "kind_of_order_is_decided_in_this_method": true, "net_moment_μB_per_formula_unit": 0.0, "site_moments_μB": {"V": [0.06, -0.06], "Fe1": [0.9, -0.9], "Fe2": [0.18, -0.18], "Fe3": [1.4, -1.4]}, "list_of_orders": [{"order": "the ground state's order (spins opposed in 1/3 of the Fe1–Fe3 pairs at 2.79 Å, 1/3 of the Fe3–Fe3 pairs at 2.84 Å and all of the Fe1–Fe1 pairs at 4.66 Å)", "energy_meV_per_magnetic_atom": -9.5}, {"order": "spins opposed in 1/3 of the Fe1–Fe3 pairs at 2.79 Å, 1/3 of the Fe3–Fe3 pairs at 2.84 Å and none of the Fe1–Fe1 pairs at 4.66 Å", "energy_meV_per_magnetic_atom": -9.3}, {"order": "parallel spins (1.3 μB on only half of the Fe)", "energy_meV_per_magnetic_atom": 0}]}, "ground_state": {"method": "r²SCAN", "program": "dft", "energy_above_hull_meV_per_atom": 18}, "notes_on_the_results": {"notes": ["By their coarse meshes of k-points, the list's energies can be several meV off.", "Spins are opposed in 1/3 of the Fe1–Fe3 pairs at 2.81 Å and in 1/3 of the Fe3–Fe3 pairs at 2.81 Å. The spins form alternating (012) layers, 2.8 Å apart.", "This is the lowest state found from 39 collinear starts. The list's distances and energies, per magnetic atom, are from rougher runs with fewer k-points, on the structure relaxed from parallel spins. With the two compared states relaxed and with the full k-points, this state lies 28 meV per magnetic atom below parallel spins. The list leaves out further states, from +0.5 up. The atoms that count as magnetic here are 2/3 of the Fe.", "In its magnetic order, a distortion strains the crystal by up to 1.6% and shifts atoms by up to 0.04 Å, which is averaged out in the structure that is given."]}}